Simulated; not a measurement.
{"property": "capture of carriers at a defect's level", "host": "monoclinic HfO₂", "formula": "HfO2", "space_group": "P2_1/c", "defect": "W on a site of Hf next to a vacancy of O", "symbol": "W_Hf–v_O", "level": "(0/-1)", "lies_on": "site 1 of O's 2 kinds (4 Hf at a mean 2.20 Å in the crystal)", "method": "Every value is calculated by DFT, and not measured, in our plane-wave PAW DFT code. Each is under its method's name: the screened hybrid HSE06; DD-r²SCAN, which is r²SCAN with a share of 1/ε∞ = 0.22 of unscreened exact exchange; the middle-range hybrid HISS; or plain r²SCAN, whose gap is too narrow. The cell has 144 sites, on r²SCAN's lattice, with one mean-value k-point and smooth cutoffs centred on 510 eV (HSE06 and HISS) and 540 eV (DD-r²SCAN and r²SCAN). Each charge's start came from a search of many sites, shapes and spins in r²SCAN and HSE06, on an earlier build. HSE06 relaxed those starts. To find two states that a downhill path joins, one charge's structure is then given the other charge and relaxed. Each method relaxed both states at those spins, and followed each along the line through the minima, with closed shells kept unpolarised. Lower electronic states were searched for at both minima's structures, and not at the other points. The points take a looser SCF tolerance than the default, which moved a test's energy by under 0.2 meV. Where the carrier leaves its orbital on the defect, the difference of the two curves is extended as a straight line. Levels have Kumagai and Oba's correction (Phys. Rev. B 89, 195205), and count from that method's own band edges. The ions beyond the cell are added, as a second vibration that a point charge displaces, to the relaxation energies, Huang–Rhys factors, light, barriers and cross-sections. Cross-sections follow Alkauskas, Yan and Van de Walle (Phys. Rev. B 90, 075202), on each method's anharmonic curves. All take HSE06's electron–phonon coupling with the bands within 26 meV of the edge, uncorrected for the cell's charge, and a point charge's Sommerfeld factor at HSE06's harmonic mean mass. That analysis is by our own code. There is no spin–orbit coupling, dispersion term, vibrational entropy or narrowing of the gap by vibrations.", "lab_check": {"result": "This kind missed most of the marks that were set before it was compared with measurements. Only its levels passed. The figures are HSE06's, mostly for Si, Ge and GaN, and no gate oxide or silicon nitride was checked.", "levels": "Passed in HSE06 and DD-r²SCAN, and missed in the other two. 55 of 57 were found, and missed by 0.13 eV on average (10% of the gap), and by up to 0.67. DD-r²SCAN's missed by 0.13, HISS's by 0.18 and r²SCAN's by 0.28. Differences within a host missed by 0.14 eV, which is 90% of their mean size, though those over 0.2 eV had the right sign in 93% of pairs. The only three in oxides (Ga₂O₃ and ZnO) were all about 0.4 eV too shallow (34 to 71% of their depth). HSE06's gaps of GaN and AlN are 8% too narrow, and the other hybrids' 5 to 16% too wide. Oxides' gaps may be further off.", "relaxation_energies": "Missed. 20 were too large by 0.17 eV on average (53% of the measured mean), as an offset and not a factor, and the other hybrids' were larger still. In GaN about 0.07 eV of that comes from how the measured ones are defined. Changes within a host were good to 28%, and those over 0.1 eV had the right sign in 96% of pairs. Ten phonon energies were 37% too low, largely as they leave out the ions beyond the cell.", "light": "Missed. All 16 energies were too low, by 0.45 eV on average (17%; DD-r²SCAN's missed by 12% and HISS's by 11%) and by up to 1.3 in ZnO, though changes over 0.2 eV within a host all had the right sign. Ten widths in GaN were within 11% on average, but their order was unreliable.", "cross_sections": "Missed badly. 30 of 44 got a value. The 16 that release under three times their relaxation energy were off by a median factor of 10, and by up to 10⁵. The other 14 were off by a median factor of about 6,000, and by up to 10¹⁰ or more, nearly all too low, as were all 7 at attractive centres.", "barriers": "Missed. The cross-sections' own had a value for only 11, which missed by 0.02 eV on average, or as much as their size. Of the 16 classical barriers on the curves, 8 were under 0.1 eV, and the rest were 0.12 to 2.3 eV. So a high barrier or a small cross-section here doesn't show that the real capture is slow."}, "known_error": "A random sample, of 69 levels of 25 defects, was repeated in HSE06 in a cell about twice as large, at one k-point. In gaps over 2 eV the levels moved by 0.3% of the gap on average, the relaxation energies by 1.5% of their mean and the barriers by 5% of theirs. In narrower gaps those were 1.3%, 7% and 27%, the last mostly in a few cases. Cross-sections typically moved under twofold, but at worst by over 10⁵ (in Ge). By the later, fuller set of those repeats, about one in nine distances between the minima, and one in seven Huang–Rhys factors, moved by 10% or more. Searching 26 crossings in all coordinates changed their barriers by about 20% of their mean, and lowered 5 by over 0.1 eV. In a small cell, VASP's HSE06 repeated 172 sums of the two relaxation energies to 0.3% of their mean in the wider gaps, and to 0.5% in the narrower. In one more it ended in another electronic state, and was 55% higher. A barrier that rests on an extended curve is rough. Searching 61 defects again, with three times the random moves, found a lower state at 7 of their 183 stable charges (4%).", "definitions": "Q is the mass-weighted distance along the straight line from the higher charge's minimum (x = 0) to the lower's (x = 1). A charge's relaxation energy is its energy at the other's structure above its own minimum. Its phonon energy is from the cell's curvature along Q about that minimum, and its Huang–Rhys factor counts the phonons in its relaxation. A barrier on the curves is the least classical energy at which the two states meet, with the carrier at its band's edge. Tunnelling or a crossing off the line can make a real activation energy far lower, and a repulsive centre's field adds to it. Marcus's is (released − λ)²/4λ, for the mean relaxation energy λ, where the two are within twofold. A capture is inverted if it releases more than the final charge's relaxation energy. Light's energies are vertical ones, between the level and that band's edge. They're given where they lie in the gap and both charges keep the carrier on the defect, and don't show that it glows. A width is at half height, for a Gaussian. It takes one vibration along the line for all those in the cell, and so is narrower than they would give wherever soft and stiff ones both take part. A cross-section is for direct capture by many phonons alone, into one final structure, and is the coefficient over √(3kT/m), with the density-of-states mass. It leaves out capture through excited or hydrogen-like states, other vibrations, Auger capture and light, so a real one can be far larger. The carrier is taken to be in its band, though many oxides trap holes by themselves. A host's atom between the sites, with an empty site beside it, has sometimes just swung aside by about 1 Å, with its bonds whole. A small v is a vacancy.", "notes_with_values_in_HSE06_unless_they_name_another_method": ["In this host HSE06 traps a hole with no defect, about 0.11 eV from its band's edge. So a defect binds one only by as much as its level is deeper than that.", "Some of these results are doubtful; see the notes after them."], "band_gap_eV": {"HSE06": 5.72, "DD-r²SCAN": 6.58, "HISS": 6.58, "r²SCAN": 4.59}, "level_above_valence_band_eV": {"HSE06": 5.24, "DD-r²SCAN": 5.71, "HISS": 5.95, "r²SCAN": 4.39}, "distance_between_the_minima_u½Å": {"HSE06": 2.59, "DD-r²SCAN": 2.67, "HISS": 2.67, "r²SCAN": 2.49}, "longest_move_of_an_atom_Å": {"HSE06": 0.15, "DD-r²SCAN": 0.14, "HISS": 0.13, "r²SCAN": 0.14}, "part_of_each_relaxation_energy_from_ions_beyond_the_cell_eV": 0.28, "states": [{"charge": 0, "net_spin_μB": 2, "structure_in_HSE06": "One W lies on a 7-fold site of Hf, with 6 O at 2.06 to 2.18 Å. A 4-fold site of O is empty, 2.04 Å from the W.", "relaxation_energy_eV": {"HSE06": 0.84, "DD-r²SCAN": 0.86, "HISS": 0.88, "r²SCAN": 0.77}, "phonon_energy_meV": {"HSE06": 26, "DD-r²SCAN": 26, "HISS": 26, "r²SCAN": 25}, "Huang_Rhys_factor": {"HSE06": 25.0, "DD-r²SCAN": 26.0, "HISS": 26.0, "r²SCAN": 23.0}}, {"charge": -1, "net_spin_μB": 3, "structure_in_HSE06": "One W lies on a 7-fold site of Hf, with 6 O at 2.05 to 2.20 Å. A 4-fold site of O is empty, 2.09 Å from the W.", "relaxation_is_a_rough_one_from_an_extended_curve_in": "HSE06 and r²SCAN", "relaxation_energy_eV": {"HSE06": 0.76, "DD-r²SCAN": 0.8, "HISS": 0.82, "r²SCAN": 0.69}, "phonon_energy_meV": {"HSE06": 26, "DD-r²SCAN": 26, "HISS": 26, "r²SCAN": 24}, "Huang_Rhys_factor": {"HSE06": 22.0, "DD-r²SCAN": 23.0, "HISS": 24.0, "r²SCAN": 20.0}}], "electron_capture": {"reaction": "W_Hf–v_O(0) + e⁻ → W_Hf–v_O(-1)", "centre": "neutral", "energy_released_eV": {"HSE06": 0.48, "DD-r²SCAN": 0.87, "HISS": 0.63, "r²SCAN": 0.2}, "barrier_rests_on_an_extended_curve_in": "HSE06, DD-r²SCAN and r²SCAN", "barrier_on_the_curves_eV": {"HSE06": 0.03, "DD-r²SCAN": 0.0, "HISS": 0.01, "r²SCAN": 0.09}, "Marcus's_barrier_eV": {"HSE06": 0.03, "DD-r²SCAN": 0.0, "HISS": 0.01, "r²SCAN": 0.1}, "emitted_light_eV": {"DD-r²SCAN": 0.07}, "absorbed_light_that_frees_the_carrier_eV": {"HSE06": 1.31, "DD-r²SCAN": 1.73, "HISS": 1.51, "r²SCAN": 0.97}, "direct_multiphonon_cross_section_at_300_K_cm²": {"HSE06": 7.5e-15, "DD-r²SCAN": 2.4e-14, "HISS": 1.4e-14, "r²SCAN": 5.9e-16}, "its_range_among_the_hybrids_in_decades": 0.5, "in_HSE06": {"coupling_eV_per_u½Å": 0.032, "coupling_taken_at": "W_Hf–v_O(-1)", "Sommerfeld_factor_at_300_K": 1.0, "coefficient_at_300_K_cm³_per_s": 7e-08, "cross_section_cm²": {"150 K": 1e-14, "450 K": 6.2e-15}, "its_activation_energy_near_300_K_eV": -0.01}}, "hole_capture": {"reaction": "W_Hf–v_O(-1) + h⁺ → W_Hf–v_O(0)", "centre": "attractive", "energy_released_eV": {"HSE06": 5.24, "DD-r²SCAN": 5.71, "HISS": 5.95, "r²SCAN": 4.39}, "barrier_rests_on_an_extended_curve_in": "HSE06 and r²SCAN", "barrier_on_the_curves_eV": {"HSE06": "over 2.5", "DD-r²SCAN": "over 2.5", "HISS": "over 2.5", "r²SCAN": "over 2.5"}, "Marcus's_barrier_eV": {"HSE06": "over 2.5", "DD-r²SCAN": "over 2.5", "HISS": "over 2.5", "r²SCAN": "over 2.5"}, "emitted_light_eV": {"HSE06": 4.41, "DD-r²SCAN": 4.85, "HISS": 5.07, "r²SCAN": 3.62}, "its_width_at_0_K_eV": {"HSE06": 0.46, "DD-r²SCAN": 0.46, "HISS": 0.47, "r²SCAN": 0.45}, "absorbed_light_that_frees_the_carrier_eV": {"DD-r²SCAN": 6.51}, "doubts_on_the_cross_section": "In HSE06 the capture releases over three times its relaxation energy, where one vibration gives far too little, and other routes usually take over. The coupling along the line is very weak, as it is where symmetry forbids it, so other vibrations, or a band just past the edge, may carry the capture. An attractive centre often captures much faster through its hydrogen-like states.", "direct_multiphonon_cross_section_at_300_K_cm²": {"HSE06": "under 1e-24", "DD-r²SCAN": "under 1e-24", "HISS": "under 1e-24", "r²SCAN": "under 1e-24"}, "in_HSE06": {"coupling_eV_per_u½Å": 0.0015, "coupling_taken_at": "W_Hf–v_O(-1)", "Sommerfeld_factor_at_300_K": 15.0}}, "agreement_between_methods": {"the_level_lies": {"in the gap's upper half": "HSE06, DD-r²SCAN, HISS and r²SCAN"}, "the_lower_barrier_on_the_curves_is": {"the electron's": "HSE06, DD-r²SCAN, HISS and r²SCAN"}, "the_electron's_capture_is": {"not inverted": "HSE06, HISS and r²SCAN", "inverted": "DD-r²SCAN"}, "the_hole's_capture_is": {"inverted": "HSE06, DD-r²SCAN, HISS and r²SCAN"}, "range_of_λ_among_the_hybrids_as_percent_of_its_mean": 6}, "atoms_in_HSE06": {"orbital_that_takes_the_carrier": "By Löwdin's projections at x = 0.5 and one k-point, which can make like atoms differ, it has 26% on Hf1 (mostly d), 15% on W1 (mostly d), 15% on Hf2 (mostly d) and 13% on Hf3 (mostly d), and 5% on the half of the atoms that is furthest from the defect.", "bonds_and_near_distances_that_change_most_Å_from_0_to_-1": ["Hf3–Hf1 4.027 → 3.866", "Hf2–Hf1 3.541 → 3.389", "O7–Hf5 2.317 → 2.180", "Hf2–Hf3 3.485 → 3.369", "Hf1–O12 2.128 → 2.220", "Hf4–O8 2.311 → 2.244", "O10–Hf1 2.148 → 2.204", "Hf2–O11 2.042 → 2.098", "Hf3–O13 2.027 → 2.075"], "shortest_distances_between_a_vacancy's_neighbours_Å": ["Hf–W 3.31 → 3.28 (3.44 in the perfect crystal)", "Hf–W 3.31 → 3.30 (3.41 in the perfect crystal)", "Hf–W 3.36 → 3.36 (3.46 in the perfect crystal)", "Hf–Hf 3.49 → 3.37 (3.44 in the perfect crystal)", "Hf–Hf 3.54 → 3.39 (3.56 in the perfect crystal)", "Hf–Hf 4.03 → 3.87 (4.02 in the perfect crystal)"], "columns": "atom | place at x = 0, in Å from the defect's middle | move to x = 1, in Å | moments at x = 0 and 1, in μB | Bader charges likewise", "nearest_atoms": ["W1 | 0.74 -0.53 -0.46 | 0.05 -0.02 -0.01 | 1.60 1.76 | 1.64 1.61", "O1 | 2.00 0.90 -1.24 | 0.02 0.00 -0.01 | 0.07 0.07 | -1.32 -1.33", "O2 | 1.56 0.09 1.32 | 0.02 0.01 0.01 | 0.04 0.04 | -1.34 -1.34", "O3 | 2.48 -1.69 -0.20 | 0.02 -0.03 0.02 | 0.03 0.04 | -1.32 -1.33", "Hf1 | -1.36 1.99 -0.95 | 0.03 -0.06 0.08 | 0.01 0.26 | 2.60 2.36", "O4 | -0.32 0.44 -2.07 | -0.01 0.01 0.00 | 0.04 0.04 | -1.39 -1.39", "O5 | 0.18 -2.03 -1.93 | 0.00 -0.01 -0.01 | 0.04 0.04 | -1.38 -1.38", "O6 | -0.23 -2.12 0.67 | 0.00 -0.01 -0.01 | 0.04 0.04 | -1.39 -1.40", "Hf2 | 0.43 1.58 2.07 | -0.06 -0.03 -0.04 | -0.01 0.14 | 2.65 2.49", "Hf3 | -1.82 -1.05 1.65 | 0.02 0.06 -0.03 | 0.00 0.11 | 2.66 2.59", "O7 | -0.29 2.97 0.68 | 0.11 0.10 -0.02 | 0.00 0.04 | -1.43 -1.45", "O8 | -1.14 0.47 2.98 | -0.01 -0.02 0.08 | -0.01 0.02 | -1.43 -1.43", "O9 | -3.50 0.10 1.36 | -0.07 -0.04 0.04 | 0.00 0.02 | -1.37 -1.37", "O10 | 0.19 3.12 -1.92 | 0.01 -0.01 0.00 | 0.00 0.00 | -1.41 -1.41", "O11 | 2.14 2.66 2.38 | -0.02 0.01 -0.01 | 0.00 0.00 | -1.36 -1.36", "O12 | -2.11 2.65 -2.83 | -0.02 0.01 0.02 | 0.00 0.01 | -1.36 -1.36", "O13 | -2.99 -2.53 2.39 | 0.01 0.01 -0.01 | 0.00 0.00 | -1.35 -1.36", "Hf4 | -0.01 -0.59 4.69 | -0.01 0.01 0.00 | 0.00 0.01 | 2.77 2.76", "Hf5 | 0.84 4.60 -0.52 | -0.01 -0.01 -0.01 | 0.00 0.01 | 2.77 2.76"]}, "curves_in_HSE06": {"columns": "x | Q in u½Å | the cell's energy in eV above its own minimum, of W_Hf–v_O(0) | of W_Hf–v_O(-1). Brackets mark a point that the curve leaves out, as one charge's electrons are changing their state there or before it, and a dash one that wasn't obtained.", "points": ["-2.20 | -5.70 | 2.603 | –", "-1.61 | -4.19 | 1.401 | –", "-1.06 | -2.74 | 0.599 | –", "-0.51 | -1.32 | 0.139 | (0.741)", "0.00 | 0.00 | 0.000 | (0.452)", "0.25 | 0.65 | 0.034 | 0.271", "0.50 | 1.30 | 0.137 | 0.125", "0.75 | 1.95 | 0.308 | 0.032", "1.00 | 2.59 | 0.551 | 0.000", "1.52 | 3.95 | 1.295 | 0.153", "2.03 | 5.27 | 2.330 | 0.614", "2.53 | 6.57 | 3.686 | 1.413", "3.05 | 7.91 | (5.302) | 2.613"]}, "host_crystal": {"primitive_cell_Å": ["5.1136 0.0000 -0.0068", "0.0000 5.1816 0.0000", "-0.8647 0.0000 5.2237"], "supercell_matrix": [[-1, 2, -1], [1, 2, 1], [2, -1, -1]], "nearest_image_Å": 12.4, "means_over_directions_in_r²SCAN": {"optical_permittivity": 4.55, "static_permittivity": 17.6, "mean_longitudinal_optical_phonon_meV": 83}, "masses_of_one_band_and_valley_in_HSE06": {"electron": {"density_of_states": 1.6, "harmonic_mean": 1.3}, "hole": {"density_of_states": 3.1, "harmonic_mean": 2.7}}}, "notes_on_the_results": {"notes_with_values_in_HSE06_unless_they_name_another_method": ["This W_Hf–v_O(-1) lies 0.58 eV above the lowest that was found at that charge, which lies on site 2 of O's 2 kinds (3 Hf at a mean 2.08 Å in the crystal). The level between the two charges' lowest states, which needs a change of site, is at 4.67 eV from the valence band's edge."]}, "run_times": ["HSE06 relaxation and search for lower electronic states in our DFT code, 4 runs (143 atoms): 43 to 52 s each on one H100.", "HSE06 in our DFT code: both charges' relaxations, the points of both curves, and the searches for lower electronic states (143 atoms): 312 s on one H100.", "HSE06 relaxation of the perfect supercell, and band edges in the primitive cell, in our DFT code (144 atoms): 19 s on one H200.", "HSE06 electron–phonon couplings with the band edges in our DFT code (143 atoms): 214 s on one H100.", "DD-r²SCAN in our DFT code: both charges' relaxations, the points of both curves, and the searches for lower electronic states (143 atoms): 376 s on one H100.", "DD-r²SCAN relaxation of the perfect supercell, and band edges in the primitive cell, in our DFT code (144 atoms): 17 s on one H200.", "HISS in our DFT code: both charges' relaxations, the points of both curves, and the searches for lower electronic states (143 atoms): 372 s on one H100.", "HISS relaxation of the perfect supercell, and band edges in the primitive cell, in our DFT code (144 atoms): 49 s on one H200.", "r²SCAN in our DFT code: both charges' relaxations, the points of both curves, and the searches for lower electronic states (143 atoms): 1,636 s on 32 vCPUs (AMD EPYC 9755).", "r²SCAN relaxation of the perfect supercell, and band edges in the primitive cell, in our DFT code (144 atoms): 20 s on 32 vCPUs (AMD EPYC)."]}